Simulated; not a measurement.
{"material": "amorphous Ti₆₇Hf₂₃Si₁₀ oxide", "family": "amorphous high-κ oxides", "design": {"base": "Ti", "second": "Hf", "second_percent": 23, "third": "Si", "third_percent": 10, "fourth": null, "fourth_percent": 0, "nitrogen": 0}, "nominal_atomic_percent": {"Hf": 7.67, "O": 66.67, "Si": 3.33, "Ti": 22.33}, "method": "The learned potential PET-MAD-S 1.6 cooled 6 melts of about 100 atoms (starting temperature 3000 to 3900 K) at 66 to 87 K/ps, with its pressure corrected to DFT's, to 45% of their starting temperature, and then to 300 K in a few ps. r²SCAN+rVV10 then relaxed each glass's atoms and volume at 0 K. Springs kept the hot anions from pairing. So fast a quench leaves more disorder than a real glass has, and the composition may really crystallise or unmix. VASP then calculated the cells in r²SCAN+rVV10 at one k-point, without spin. A cell counts as relaxed if no force is over 0.15 eV/Å. A learned potential proposes how the ions follow a strain or a field, and directions in which it slides are pinned. That can leave one cell's modulus a fifth too high. The moduli are Voigt's averages, an upper bound. Neighbours are counted within 1.32 times the cation's usual distance to its three nearest anions, and their means are over the cations. The mean bond length averages each kind of bond's median. The formation energy is from the elements' crystals and molecules, whose runs had their own cutoff and k-meshes, with no correction. The electrons' responses are plain r²SCAN's. The spectrum is of independent electrons on a finer mesh, with the empty bands raised by HSE06's shift. Tauc's line is fitted where α is 30,000 to 200,000 per cm, and no gap is given where it ends well below the cells' lowest transitions. The index is at 633 nm, from ε∞ in a finite field, with that spectrum's dispersion.", "check_against_measurements": {"summary": "Against measurements on dense films and bulk glasses of oxides and oxynitrides, this method's mean error, and its root-mean-square error in a change, were: density 1% low and 5% (45 cases); Young's modulus 18% low and 21% (29 cases); index 1% high and 3% (34 cases); dielectric constant κ 3% low and 37% (76 cases); Tauc gap 13% low and 23% (31 cases, and 1 with no value). Over amorphous materials of all sorts, they were 1% high and 2% for 50 bond lengths, and 1% high and 13% for 53 coordination numbers. No formation energy or thermal conductivity was compared.", "properties": {"density": {"bar": "met", "least_change_taken_as_resolved": "12%"}, "Young's modulus": {"bar": "missed, with an error in a change of 21% (23% among films), against a bar of 11% and 64% for predicting no change", "least_change_taken_as_resolved": "26%"}, "refractive index": {"bar": "missed, with an error in a change of 4.1% among films, against a bar of 3.5% and 19% for predicting no change", "least_change_taken_as_resolved": "7%"}, "dielectric constant κ": {"bar": "missed, with an error in a change of 37% (45% among films), against a bar of 15% and 90% for predicting no change", "least_change_taken_as_resolved": "57%"}, "Tauc gap": {"bar": "missed, with an error in a change of 23%, against a bar of 9% and 39% for predicting no change", "least_change_taken_as_resolved": "26%"}, "mean bond length": {"bar": "missed, with an error in a change of 2.7% among films, against a bar of 2% and 22% for predicting no change", "least_change_taken_as_resolved": "4%"}, "mean coordination number": {"bar": "missed, with an error in a change of 13% (15% among films), against a bar of 10% and 69% for predicting no change", "least_change_taken_as_resolved": "17%"}}}, "density_g_per_cm3": {"mean": 5.114, "standard_error": 0.096, "cells": 6}, "youngs_modulus_gpa": {"mean": 123.934, "standard_error": 8.328, "cells": 6}, "refractive_index": {"mean": 2.258, "standard_error": 0.024, "cells": 4}, "static_dielectric_constant": {"mean": 24.741, "standard_error": 0.571, "cells": 4}, "tauc_gap_ev": {"mean": 4.142, "standard_error": 0.067, "cells": 4}, "mean_coordination": {"mean": 5.655, "standard_error": 0.087, "cells": 6}, "mean_bond_length_angstrom": {"mean": 1.961, "standard_error": 0.009, "cells": 6}, "formation_energy_ev_per_atom": {"mean": -3.351, "standard_error": 0.008, "cells": 6}, "reuss_lower_bound_on_youngs_modulus_gpa": 112.991, "neighbours": {"Hf": {"O": {"number": 6.5, "median_distance_angstrom": 2.099}}, "O": {"Hf": {"number": 0.748, "median_distance_angstrom": 2.099}, "Si": {"number": 0.208, "median_distance_angstrom": 1.633}, "Ti": {"number": 1.872, "median_distance_angstrom": 1.942}}, "Si": {"O": {"number": 4.15, "median_distance_angstrom": 1.633}}, "Ti": {"O": {"number": 5.59, "median_distance_angstrom": 1.942}}}, "spectrum": {"note": "Near and below the gap it includes the defect states that so fast a quench leaves.", "photon_energy_ev": [3.1, 3.6, 4.1, 4.6, 5.1, 5.6, 6.1, 6.6, 7.1], "epsilon_2": [0.0, 0.0, 0.033, 0.764, 3.113, 5.054, 5.622, 5.254, 4.886]}, "notes_on_the_results": {"remarks": ["HSE06's highest filled and lowest empty levels at Γ, which may be a defect's, lie 4.19, 4.27, 4.18, 4.10 eV apart in the cells. It puts the six levels on each side of the gap 1.21 eV further apart, on average, than r²SCAN does.", "Tauc's line is fitted to the cells' mean r²SCAN spectrum of independent electrons, raised by that much, where α is 30,000 to 200,000 cm⁻¹. α first reaches 10,000 cm⁻¹ at 4.25 eV and 100,000 cm⁻¹ at 4.75 eV.", "The cells' own indices are 2.236, 2.200, 2.301, 2.294, and those cells' mean density is 5.198 g/cm³."]}, "run_times": ["melt and quench on the learned potential PET-MAD-S 1.6 (with VASP's single points, to correct its pressure), 6 runs (99 to 102 atoms): 7,202 to 9,181 s each on 4 vCPUs (AMD EPYC).", "r²SCAN+rVV10 relaxation in VASP, 6 runs (99 to 102 atoms): 314 to 2,814 s each on 16 vCPUs (AMD EPYC, Intel Xeon).", "r²SCAN response to a field in VASP, 4 runs (99 to 102 atoms): 887 to 2,087 s each on 16 vCPUs (AMD EPYC, Intel Xeon).", "r²SCAN+rVV10 force constants in VASP, 4 runs (99 to 102 atoms): 900 to 1,348 s each on 16 vCPUs (AMD EPYC, Intel Xeon).", "r²SCAN+rVV10 elastic constants in VASP, 6 runs (99 to 102 atoms): 947 to 2,650 s each on 16 vCPUs (AMD EPYC, Intel Xeon).", "HSE06 levels in VASP, 4 runs (99 to 102 atoms): 219 to 320 s each on 16 vCPUs (AMD EPYC, Intel Xeon).", "r²SCAN optical spectrum in VASP, 4 runs (99 to 102 atoms): 638 to 819 s each on 16 vCPUs (AMD EPYC, Intel Xeon)."]}